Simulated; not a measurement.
{"formula": "CeVF6", "space_group": "C2/m", "property": "effective masses", "method": {"name": "r²SCAN+U without spin–orbit coupling or phonons, as the bare bands' conductivity masses, averaged over each edge's carriers at 300 K", "program": "The DFT code and BoltzTraP2 26.3.1"}, "notes": ["A carrier's mass is the harmonic mean over directions.", "The distance to the next band is the least at one k-point, among the states within 0.1 eV of the edge.", "A density-of-states mass is that of one band with both spins which would hold as many carriers.", "The moments are held in their order, which a real crystal may have lost at 300 K. Another order, even of nearly the same energy, can halve or double a heavy mass.", "Values are capped at 50 mₑ. A heavier mass is only rough, and the interpolation's noise can make it far too light.", "These masses can depend strongly on the U, and with the same U two codes differed by a quarter in one of our tests. Real carriers in such a crystal may hop as small polarons, which are left out.", "Coordinates of k are in the reciprocal axes of the conventional cell.", "The remaining notes are on the crystal's structure and ground state.", "In our tests on five chlorides and bromides, the gap in r²SCAN with a U was up to 1.5 eV too narrow. We have tested no fluoride, whose gap may be several eV too narrow.", "r²SCAN+U can choose the wrong magnetic order, or give one to a crystal that really has none."], "caution": "Some of these results are doubtful; see the notes after them.", "values": {"electron_mass_mₑ": 12, "electron_masses_by_direction_mₑ": {"along b": 7.5, "at 2° from c": 13, "at 2° from the normal to the bc plane": 29}, "electron_density_of_states_mass_mₑ": 5.4, "effective_density_of_conduction_states_at_300_K_per_cm3": 3.2e+20, "conduction_bottom_at": "Γ", "distance_to_the_next_conduction_band_of_its_spin_eV": 1.26, "distance_to_the_conduction_bottom_of_the_other_spin_eV": 1.23, "hole_mass_mₑ": "over 50", "hole_masses_by_direction_mₑ": {"at 7° from the normal to the ab plane": "over 50", "across that direction": "over 50"}, "hole_density_of_states_mass_mₑ": 39, "effective_density_of_valence_states_at_300_K_per_cm3": 6.2e+21, "valence_top_at": "zone-boundary point k = (1, 0, 0)", "distance_to_the_next_valence_band_of_its_spin_eV": 0.93, "distance_to_the_valence_top_of_the_other_spin_eV": "over 3"}, "structure": {"cell": {"a": 10.074, "b": 6.018, "c": 5.832, "beta": 124.89}, "sites": [["Ce", "2a", 0, 0, 0], ["V", "2d", 0, 0.5, 0.5], ["F", "4i", 0.2724, 0, 0.3583], ["F", "8j", 0.0424, 0.2717, 0.7691]], "relaxed_in": "r²SCAN+U (U = 1 eV on Ce and 1 eV on V)", "starting_structure": "a calculated one from the Alexandria database"}, "ground_state": {"method": "r²SCAN+U", "program": "dft", "energy_above_hull_meV_per_atom": 74, "magnetic_order": "ferromagnetic", "kind_of_order_is_decided_in_this_method": false}, "notes_on_the_results": {"notes": ["The valence band comes within 0.02 eV of its top at Γ too.", "Holes, whose edge lies at the zone-boundary point k = (1, 0, 0): 11000 mₑ at 7° from the normal to the ab plane and 4000 across that direction, with a harmonic mean of 5100. Their band comes within 0.02 eV of that edge at Γ, where the gap counts as direct. Their density-of-states mass, that of one band with both spins which would hold as many carriers as all their valleys do, is 39.4 mₑ. At the edge's own wavevector, the next band of its spin lies 0.93 eV lower. Among the states within 0.1 eV of the edge, that vertical distance is no smaller. The other spin's edge lies about 4.47 eV lower.", "The gap of these bands, 0.82 eV, is well under HSE06's, 2.94, but HSE06 can overstate the gaps of such compounds, so either may be the nearer.", "The conduction band may be cerium's 4f, which r²SCAN misplaces.", "The remaining notes are on the crystal's structure and ground state.", "The magnetic order is undecided, since the runs disagree on how the lowest states rank.", "The magnetic order is in doubt, since the runs that ranked the orders may have filled the orbitals differently."], "on_the_method": {"known_error": "We have no test on magnets or on bands as narrow as its electrons' and holes', whose masses depend strongly on the functional and the U, and whose real carriers often hop as small polarons."}}, "run_times": {"this_property": ["r²SCAN+U single point with band energies, 5 runs (8 atoms, 288 k-points, spin-polarised): from 55 s (bands at 1 k-point) to 88 s (bands at 320 k-points) on 16 vCPUs (Intel Xeon), summing to 5.8 min.", "BoltzTraP2, band interpolation and Boltzmann transport (8 atoms, 2 bands, 139 irreducible k-points): 3 s on 4 vCPUs (AMD EPYC).", "Together these used 92 vCPU-minutes."]}}